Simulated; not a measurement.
{"formula": "C2H12FeN10O6", "space_group": "P-1", "property": "electric field gradients and quadrupole couplings", "method": {"name": "r²SCAN+rVV10", "program": "dft", "known_error": "In our tests on 74 crystals, none a known magnet or with a U, 83 quadrupole couplings lay typically 10% from the measured ones, but small ones can be far off, and in four salts with nearly degenerate d orbitals Fe's Mössbauer splittings were mostly 1.6 to 3 times too large."}, "notes": ["The gradients are for atoms at rest. Vzz is the tensor's principal value of largest size. A coupling is the size of eQVzz/h, for the isotope's tabulated quadrupole moment Q (Stone, IAEA, INDC(NDS)-0833, 2021). A site's number counts its element's sites in the structure's order.", "The gradients are those of the magnetic state, whose order, uneven filling of the orbitals or slight distortion can give a site a gradient or an asymmetry that the structure's symmetry forbids. Where it makes a site's atoms differ, the largest is given. An NQR line leaves out the hyperfine field of that order, which would split it.", "Our tests had no ²H, and no ¹⁴N in a molecule. Where water or a CH₃, NH₃ or NH₄ group turns, a measured coupling is an average, and can be far smaller.", "The remaining notes are on the crystal's structure and ground state.", "Without a U, r²SCAN+rVV10 can turn an insulating salt or complex with moments into a metal.", "r²SCAN+rVV10 can give a metal moments that are too large, or that the real one lacks, and can choose the wrong order."], "caution": "Some of these results are doubtful; see the notes after them.", "structure": {"cell": {"a": 6.11, "b": 6.64, "c": 7.567, "alpha": 77.64, "beta": 74.96, "gamma": 70.91}, "sites": [["Fe", "1a", 0, 0, 0], ["C", "2i", 0.2005, 0.1251, 0.5663], ["O", "2i", 0.1347, 0.2165, 0.0542], ["O", "2i", 0.3385, 0.8004, 0.9285], ["O", "2i", 0.3608, 0.4538, 0.7996], ["N", "2i", 0.0246, 0.1499, 0.719], ["N", "2i", 0.1141, 0.6814, 0.5228], ["N", "2i", 0.1147, 0.2295, 0.4148], ["N", "2i", 0.1688, 0.728, 0.3431], ["N", "2i", 0.4266, 0.0092, 0.579], ["H", "2i", 0.1574, 0.22, 0.1781], ["H", "2i", 0.2239, 0.305, 0.9584], ["H", "2i", 0.2903, 0.5208, 0.69], ["H", "2i", 0.341, 0.6629, 0.8933], ["H", "2i", 0.4173, 0.8715, 0.812], ["H", "2i", 0.4702, 0.6226, 0.2422]], "relaxed_in": "r²SCAN+rVV10", "starting_structure": "a measured one from the Crystallography Open Database"}, "values": {"sites": {"Fe": {"Vzz_1e21_V_per_m2": 9.11, "asymmetry": 0.36}, "C": {"Vzz_1e21_V_per_m2": -0.7, "asymmetry": 0.95}, "O1": {"Vzz_1e21_V_per_m2": -13.1, "asymmetry": 0.59, "isotope": "17O", "quadrupole_coupling_size_MHz": 8.09, "highest_NQR_line_MHz": 2.29}, "O2": {"Vzz_1e21_V_per_m2": -11.3, "asymmetry": 0.74, "isotope": "17O", "quadrupole_coupling_size_MHz": 7.0, "highest_NQR_line_MHz": 1.93}, "O3": {"Vzz_1e21_V_per_m2": -11.1, "asymmetry": 0.91, "isotope": "17O", "quadrupole_coupling_size_MHz": 6.87, "highest_NQR_line_MHz": 1.85}, "N1": {"Vzz_1e21_V_per_m2": -5.69, "asymmetry": 0.94, "Vzz_axis": "at 64° to its shortest bond (to N)", "isotope": "14N", "quadrupole_coupling_size_MHz": 2.81, "highest_NQR_line_MHz": 2.77}, "N2": {"Vzz_1e21_V_per_m2": -8.46, "asymmetry": 0.51, "Vzz_axis": "at 54° to its shortest bond (to N)", "isotope": "14N", "quadrupole_coupling_size_MHz": 4.18, "highest_NQR_line_MHz": 3.67}, "N3": {"Vzz_1e21_V_per_m2": -7.36, "asymmetry": 0.67, "Vzz_axis": "at 64° to its shortest bond (to N)", "isotope": "14N", "quadrupole_coupling_size_MHz": 3.64, "highest_NQR_line_MHz": 3.34}, "N4": {"Vzz_1e21_V_per_m2": -8.25, "asymmetry": 0.68, "Vzz_axis": "at 52° to its shortest bond (to N)", "isotope": "14N", "quadrupole_coupling_size_MHz": 4.08, "highest_NQR_line_MHz": 3.75}, "N5": {"Vzz_1e21_V_per_m2": -8.24, "asymmetry": 0.39, "Vzz_axis": "at 62° to its shortest bond (to N)", "isotope": "14N", "quadrupole_coupling_size_MHz": 4.07, "highest_NQR_line_MHz": 3.45}, "H1": {"Vzz_1e21_V_per_m2": 3.03, "asymmetry": 0.14, "isotope": "2H", "quadrupole_coupling_size_MHz": 0.21, "highest_NQR_line_MHz": 0.164}, "H2": {"Vzz_1e21_V_per_m2": 2.82, "asymmetry": 0.16, "isotope": "2H", "quadrupole_coupling_size_MHz": 0.195, "highest_NQR_line_MHz": 0.154}, "H3": {"Vzz_1e21_V_per_m2": 3.14, "asymmetry": 0.11, "isotope": "2H", "quadrupole_coupling_size_MHz": 0.217, "highest_NQR_line_MHz": 0.169}, "H4": {"Vzz_1e21_V_per_m2": 2.74, "asymmetry": 0.12, "isotope": "2H", "quadrupole_coupling_size_MHz": 0.189, "highest_NQR_line_MHz": 0.147}, "H5": {"Vzz_1e21_V_per_m2": 3.04, "asymmetry": 0.11, "isotope": "2H", "quadrupole_coupling_size_MHz": 0.21, "highest_NQR_line_MHz": 0.164}, "H6": {"Vzz_1e21_V_per_m2": 3.02, "asymmetry": 0.12, "isotope": "2H", "quadrupole_coupling_size_MHz": 0.209, "highest_NQR_line_MHz": 0.163}}}, "ground_state": {"method": "r²SCAN+rVV10", "program": "dft", "energy_above_hull_meV_per_atom": 223, "magnetic_order": "ferromagnetic", "kind_of_order_is_decided_in_this_method": false}, "notes_on_the_results": {"notes": ["By Löwdin's projections, N2's p orbital along the axis of Vzz holds 1.46 electrons, and the two across it 1.08 each on average; N4's p orbital along the axis of Vzz holds 1.45 electrons, and the two across it 1.08 each on average; N5's p orbital along the axis of Vzz holds 1.51 electrons, and the two across it 1.12 each on average. These counts move charge from anions to cations, so they compare only between sites with like neighbours, and to about 0.03 electron. In our tests such counts followed large changes of a gradient, but not always those of about 10%.", "At Fe, C, O1, O2, O3, H1, H2, H3, H4, H5 and H6, a coarser mesh of k-points may change the gradient by up to a quarter, or by 0.04 × 10²¹ V/m² where it is small.", "Where the asymmetry is near 1, Vzz's sign and axis say little.", "The remaining notes are on the crystal's structure and ground state.", "Its volume ends 9% smaller than in the measured structure from which it began. The calculation leaves out thermal and zero-point expansion.", "The magnetic order is undecided, since the lowest states are too close to rank with confidence."]}, "run_times": {"this_property": ["r²SCAN+rVV10 single point with electric field gradients, 2 runs (31 atoms, spin-polarised): 88 s (210 k-points) and 4.3 min (378 k-points) on 16 vCPUs.", "r²SCAN+rVV10 single point (31 atoms, 384 k-points, spin-polarised): 2.1 min on 16 vCPUs (AMD EPYC).", "Together these used 2.1 vCPU-hours."]}}